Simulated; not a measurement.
{"fragment": "CH2NC", "formula": "C2H2N", "face": "ε-TaN(10-11)", "about": "Part of a network of reactions for the thermal atomic layer deposition of TaN on itself. The slab was cut from the crystal at rev-vdW-DF2's lattice (a = 5.210, c = 2.913 Å), and is 9.2 Å thick, with its lowest 58% of atoms held and N outermost. In rev-vdW-DF2 it had the lowest surface energy of 12 endings with the film's own formula, of 4 low-index faces that aren't polar, each in its smallest cell. In rev-vdW-DF2's tests of this slab with Cl, CO and an adatom, a finer k-mesh than the energies' moved an energy of adsorption by up to 0.02 eV (0.7%), a wider cell (where the site was the same) by 0.006 eV (0.3%), and more held layers by 0.03 eV (1.1%), where the percentages are of those energies' mean size. Vibrations are taken on a rigid slab, so by the reduced mass the stretch of a bond to one of its N, other than H's, can be a quarter or more too low. The film is taken to be this form of the crystal, though it may grow in another, or be amorphous.", "method": "Plane-wave PAW DFT. rev-vdW-DF2 made the structures and vibrations, from starts that learned potentials proposed, and r²SCAN+rVV10, optB88-vdW and RPBE are single points on those structures. optB88-vdW is close kin to rev-vdW-DF2, so their agreement shows little, and RPBE has no dispersion, so it binds large fragments too weakly. A star marks what is adsorbed. Each fragment is alone in its cell on a clean face, where a film that grows is crowded and rough. Energies are electronic, with no zero-point energy unless they say so. The slab is Ta48N48, with its lowest 56 atoms held, in a cell of 1.12 nm² by 25 Å, with a dipole correction. Its k-mesh is 2×2 shifted for structures and 3×3 shifted for energies, which are extrapolated from a Gaussian smearing of 0.2 eV. Each energy had a search for lower electronic states. rev-vdW-DF2's also tested for a magnet, and the other methods have spin only where it found one. Free molecules and solids were relaxed in rev-vdW-DF2 too, in cells and meshes of their own, and each method has one cutoff for them and the slab. Atoms count as bonded within 1.22 times the sum of their covalent radii plus 0.1 Å, and hollows of different stacking aren't told apart. Wavenumbers are with the slab held still, so by the reduced mass the stretch of a bond to one of its atoms is too low, by up to about half where that atom is much the lighter.", "search": "The learned potential PET-MAD relaxed 112 starts, which were made by docking it at random sites. It then tried 64 changes to the lowest. Another learned potential relaxed 144 more starts. DFT relaxed 3 of the proposed structures.", "known_errors": ["Against 9 binding energies of H, O and small molecules on Ru, Rh and Ir, derived from measurements, the mean absolute error was 0.33 eV (29% of the mean size) in rev-vdW-DF2, 0.49 (43%) in r²SCAN+rVV10, 0.33 (29%) in optB88-vdW and 0.29 (25%) in RPBE. In rev-vdW-DF2, all of them were too strong. RPBE's error is mostly that of NH₃ and two alkanes, which it binds too weakly or not at all. In rev-vdW-DF2, 7 differences between them of over 0.2 eV (0.61 on average) were 25% off, and 100% had the right sign. So rev-vdW-DF2 missed our pass mark (0.2 eV and 25%, with differences under 50% off and 85% right in sign). Trends between faces are barely tested. No measured case had a halogen, a precursor or a large ligand, or was on Mo or a compound.", "A random 75 early fragments were searched again, about three times as hard and from another seed. In rev-vdW-DF2 that found a state over 0.1 eV lower (3% of a mean formation energy) in 6 of them, by at most 0.8 eV. The larger ones among them had had about 50 to 65 starts on PET-MAD, where later ones have 112."], "formation_energy_eV": {"reaction": "2 CH4(g) + NH3(g) → CH2NC* + 4.5 H2(g)", "rev-vdW-DF2": 1.73, "r²SCAN+rVV10": 2.01, "optB88-vdW": 1.61, "RPBE": 2.78, "range": "1.17 eV, 58% of their mean size (0.40 eV without RPBE)", "signs": "agree"}, "in_rev-vdW-DF2": {"bonded": "C to 3 Ta; N to 2 Ta; C to 1 Ta", "bonds_to_the_slab_Å": {"C1–Ta(s)": [2.06, 2.43, 2.72], "N2–Ta(s)": [2.12, 2.7], "C3–Ta(s)": [2.29]}, "own_bonds_Å": {"C1–N2": 1.33, "N2–C3": 1.42, "C3–H4": 1.09, "C3–H5": 1.1}, "bader_charge_e": -1.4, "bader_charges_e": {"C1": -0.23, "N2": -1.3, "C3": 0.05, "H4": 0.04, "H5": 0.04}, "work_function_eV": {"clean": 4.28, "with_it": 4.47}, "d_band_centre_of_the_bonded_atoms_when_clean_eV": 0.9, "largest_move_of_a_slab_atom_Å": 0.21, "wavenumbers_cm-1": "199 238 323 366 428 463 595 639 864 977 1140 1353 1402 2972 3063", "poses_and_their_eV_above_it_on_the_structures_mesh": [["C to 3 Ta; N to 2 Ta; C to 1 Ta", 0.0], ["C to 3 Ta; N to 2 Ta; C to 1 Ta", 0.29], ["C to 3 Ta; N to 2 Ta; C to 1 Ta", 0.41]], "structure_Å": "C1 0.00 0.00 0.74; N2 -0.51 -1.21 0.91; C3 -0.19 -2.44 1.56; H4 0.63 -2.34 2.29; H5 -1.10 -2.89 1.98; Ta(s) 1.66 -0.83 -1.26; Ta(s) -1.77 -0.78 -0.74; Ta(s) 0.33 1.65 -0.45; Ta(s) 0.34 -3.38 -0.46"}, "run_times": ["a search for a fragment's poses with the learned potential PET-MAD (101 atoms): 532 s on 16 vCPUs (AMD EPYC).", "relaxations with a learned potential, and not DFT (101 atoms): 17 s on one shared H100.", "rev-vdW-DF2 relaxation of a slab, 4 runs (96 to 101 atoms): 72 to 407 s each on 16 vCPUs (AMD EPYC, Intel Xeon).", "rev-vdW-DF2 single point on a slab, with a search for lower electronic states, 3 runs (96 to 101 atoms): 51 to 1,028 s each on 16 vCPUs (Intel Xeon).", "r²SCAN+rVV10 single point on a slab, with a search for lower electronic states, 2 runs (96 to 101 atoms): 330 to 514 s each on 16 vCPUs (AMD EPYC, Intel Xeon).", "optB88-vdW single point on a slab, with a search for lower electronic states, 2 runs (96 to 101 atoms): 78 to 94 s each on 16 vCPUs (AMD EPYC).", "RPBE single point on a slab, with a search for lower electronic states, 2 runs (96 to 101 atoms): 153 to 157 s each on 16 vCPUs (Intel Xeon).", "rev-vdW-DF2 force constants of an adsorbate by finite differences in the DFT code (101 atoms): 737 s on 16 vCPUs (AMD EPYC)."]}